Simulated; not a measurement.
{"formula": "Y11Ni4In9", "space_group": "Cmmm", "property": "surface energy and work function", "of": {"face": "(0 1 0)", "termination": "2 In, with 2 Y at 1.45 Å beneath it as cut"}, "method": {"name": "r²SCAN on a slab", "program": "dft", "known_error": "In our r²SCAN tests, work functions were 0.2 eV too low on average and up to 0.7 (37 faces of 16 crystals), and five elements' mean surface energies within 21% of measurement; compounds' are untested."}, "notes": ["The slab was started in the crystal's magnetic order, and no other was tried at the face.", "The surface stress is rough: in our test on one face of a metal, it went from 0.8 to 1.9 N/m with the mesh and the thickness.", "The cut breaks 30.5 Y–In (3.25 to 3.44 Å) and 3.8 Y–Y (3.52 Å) bonds per nm², for the two new faces together.", "The slab is bare and stoichiometric. A learned potential (PET-OMat) chose its cut and starting positions, from which r²SCAN relaxed it. A reconstruction may have been missed, and no other thickness was tried."], "values": {"surface_energy_J_per_m2": 1.26, "work_function_eV": 4.14, "tensile_surface_stress_averaged_over_directions_N_per_m": 0.5, "outer_atoms_move_out_from_slab_middle_A": {"In": -0.08}}, "structure": {"cell": {"a": 14.408, "b": 21.645, "c": 3.638}, "sites": [["Y", "2a", 0, 0, 0], ["Y", "4g", 0.3124, 0, 0], ["Y", "4i", 0, 0.1611, 0], ["Y", "4i", 0, 0.3746, 0], ["Y", "8p", 0.2477, 0.1686, 0], ["Ni", "8q", 0.1522, 0.3987, 0.5], ["In", "2c", 0.5, 0, 0.5], ["In", "8q", 0.1044, 0.2642, 0.5], ["In", "8q", 0.149, 0.0707, 0.5]], "relaxed_in": "r²SCAN", "starting_structure": "a calculated one from the Materials Project", "slab": {"atoms": 24, "thickness_A": 10.8, "surface_cell": {"a": 3.64, "b": 14.41, "gamma": 90.0}}}, "ground_state": {"method": "r²SCAN", "program": "dft", "energy_above_hull_meV_per_atom": 0, "magnetic_order": "none"}, "notes_on_the_results": {"notes": ["Another cut of this face gives 1.25 J/m², as the mean of its two sides.", "Another cut of this face gives 1.26 J/m², as the mean of its two sides."]}, "run_times": {"this_property": ["The learned potential PET-OMat, first guess at the structure, which DFT may not use (24 atoms): 12 s on 4 vCPUs (AMD EPYC).", "The learned potential PET-OMat, screening and relaxations of candidate slabs, 3 runs (at most 96 atoms): from 60 s (1 face) to 3.4 min (11 faces) on 16 vCPUs (AMD EPYC), summing to 5.6 min.", "r²SCAN relaxation in a fixed cell, 7 runs (spin-polarised, cell with vacuum, 5 steps): from 96 s (24 atoms, 30 k-points) to 13 min (48 atoms, 20 k-points) on 16 vCPUs, summing to 35 min.", "r²SCAN relaxation in a fixed cell (24 atoms, 30 k-points, spin-polarised, cell with vacuum, 4 steps): 13 min on 4 vCPUs (Intel Xeon 6975P-C).", "r²SCAN single point, 4 runs (24 atoms): from 2.8 min (405 k-points) to 16 min (75 k-points, spin-polarised, cell with vacuum) on 4 vCPUs, summing to 42 min.", "r²SCAN single point, 9 runs (spin-polarised): from 95 s (24 atoms, 60 k-points, cell with vacuum) to 22 min (48 atoms, 30 k-points, cell with vacuum) on 16 vCPUs, summing to 62 min.", "Together these used 31 vCPU-hours.", "These runs were for 7 cuts of its faces together."]}}